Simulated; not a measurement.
{"property": "binding of a point defect to a dislocation", "host": "GaP", "host_structure": "zinc-blende", "dislocation": "perfect 60° dislocation", "burgers_vector": "1/2⟨110⟩, 3.86 Å long", "line": "⟨110⟩", "glide_plane": "{111}", "core": "Ga core", "form": "glide set, with a 5/7 ring and a single period (rings as seen along the line)", "defect": "interstitial Li", "series": ["Interstitials at the perfect 60° dislocation (Ga core) in GaP, by defect", "Interstitial Li at the dislocations of GaP, by dislocation"], "definition": "The defect's energy in the perfect crystal less that at its best place found at the core, each over the same cell without it, so that a positive value means attraction. The defect is defined by the atoms added and removed, and may take any shape. The main value has the Fermi level at the middle of each method's own gap, and on each side the charge that HSE06 makes stable there, among those found. The cores' own bands keep their filling.", "cell": "A periodic cell of 576 atoms, 15.4 Å long along the line, has two straight dislocations of opposite sign. Each lies 19 Å from the nearest other, and the cell was strained to cancel its mean stress, except along the line. They were begun undissociated, and the cell is too small for widely split partials. The two cores are chemically unlike, and can carry opposite charges, which shifts each one's electrostatic potential. One dislocation takes the defect.", "method": "Plane-wave PAW DFT in our DFT code, at 0 K, with no vibrations or spin–orbit coupling. Every run has a cutoff of 330 eV (the middle of its fade, and below the program's default for many elements) and Gaussian smearing of 0.01 eV. r²SCAN relaxed the structures, at its own lattice. The values in HSE06 and a dielectric-dependent r²SCAN hybrid (10.7% exact exchange, which is 1/ε∞ in r²SCAN) are single points on those. Each supercell's energy follows our DFT code's search for lower electronic states, magnetic ones included. The reference is a perfect supercell of 576 atoms with the same length along the line. Forces are under 0.02 eV/Å, at the k-point (¼, ¼, ¼). Charged cells have Kumagai and Oba's correction, with r²SCAN's static permittivity (a mean of 11.4), and the two cells are aligned by the potential at the atoms farthest from the cores. A charge counts only where our own test finds its carriers bound to the defect, and not spread through the cell or along a core. A carrier that only a hybrid's own relaxation would trap is missed.", "search": "At the core the learned potential PET-MAD made 96 relaxations, from unlike hollows and other places and from random leaps. At each charge of the main search another learned potential relaxed 76 starts. In 296 more in all, the interstitial had changed places with a near atom. DFT relaxed 30 structures: the lowest of those, and at other charges its own lowest and some with a bond opened, and some for their likeness to the crystal's best. The perfect crystal was searched likewise, with 9 in DFT.", "known_errors": "This kind of calculation missed its small check against measurements. In Si, r²SCAN binds neutral O 44% and neutral B 90% more strongly than measured, and neutral Au 53% more weakly, though measurements average over sites. A weaker check of sites, mostly against images of nitride alloys, passed with 9 of 10: in eight cases in GaN, AlN and diamond (four from one experiment) r²SCAN puts the solute on the observed side of the core, as its size alone would, and in GaN it picks the dislocation that gathers more Al, but not the one that gathers more Mg. Binding energies in other hosts, and the charge levels, are unchecked. In 15 repeats, a cell with 1.8 times the atoms changed r²SCAN's binding by 0.025 eV (3%) on average, and by up to 0.08 eV (20%) for a charged dopant in GaAs. In 5, a longer line changed it by 0.016 eV (1%) on average. In 29 random cases, two searches from different seeds, one twice as wide and neither with exchanges of atoms, gave main values within 0.05 eV in 25. For a vacancy and an interstitial in SiC they differed by 0.6 and 0.7 eV (19 and 66%). In 6 cases the energy at some charge differed by over 0.1 eV, so the other charges and the levels are less sure. On 67 bindings in 14 semiconductors, r²SCAN in VASP differed by 0.024 eV (2%) on average, and at most by 0.18 eV (43%), for Cu in InP. That leaves out five in which VASP ended in another spin state, and those in which it gave no value. In 58 tests of r²SCAN, PBEsol and RPBE on small cells, these settings gave forces within 0.5% of those at 600 eV with the default cores.", "doubts": ["A charged defect's binding here includes the electrostatic potential of a charged line, which depends on the distance to the other core, and in a real crystal on its screening.", "Some of these results are doubtful; see the notes after them."], "charge": {"at_the_core": -1, "in_the_perfect_crystal": 1}, "binding_energy_eV": {"r²SCAN": 0.35, "HSE06": 0.08, "dielectric-dependent r²SCAN hybrid": 0.23}, "agreement": "All find attraction. They span 0.27 eV, or 123% of their mean size.", "by_charge": {"+3": {"r²SCAN at the core": "leaves holes in a band", "r²SCAN in the perfect crystal": "leaves holes in a band"}, "+1": {"r²SCAN at the core": "4 P + 6 Ga at 2.41–3.00 Å, 0.0 μB", "r²SCAN in the perfect crystal": "4 P + 6 Ga at 2.39–2.79 Å, 0.0 μB", "binding_eV": {"r²SCAN": 0.03, "HSE06": -0.01}}, "0": {"r²SCAN at the core": "3 P + 6 Ga at 2.63–3.22 Å, 1.0 μB", "r²SCAN in the perfect crystal": "leaves electrons in a band"}, "−1": {"r²SCAN at the core": "6 Ga + 3 P at 2.62–3.19 Å, 0.0 μB", "r²SCAN in the perfect crystal": "3 P + 4 Ga at 2.35–2.76 Å, 0.0 μB, and metastable, as freeing carriers to a band gains 0.60 eV"}, "−2": {"r²SCAN at the core": "4 Ga + 3 P at 2.59–3.03 Å, 1.0 μB, but not stable while the clean core is neutral, so the core itself may hold these carriers", "r²SCAN in the perfect crystal": "not calculated"}, "−3": {"r²SCAN at the core": "3 P + 4 Ga at 2.61–2.94 Å, 0.0 μB, but not stable while the clean core is neutral, so the core itself may hold these carriers", "r²SCAN in the perfect crystal": "not calculated"}}, "charge_levels": {"about": "Transitions between the charges that count, in eV above the perfect crystal's valence edge, so with no shallow, hydrogen-like ones. HSE06 has only the charges that r²SCAN makes stable in or near its gap, at the core or in the crystal. The core's are given only within the window in which the clean core stays neutral, as judged by the clean array's bands and by opening or forming a bond to trap two carriers, with like trials of one. Here it's narrowed by a deeper trap, which separate runs found by relaxing a guest's charged form without the guest.", "r²SCAN": {"crystal's_gap": 1.85, "in_the_perfect_crystal": "none found", "window": [0.22, 1.11], "at_the_core": {"+1/0": 0.72, "0/−1": 0.8}, "binding_eV_with_the_Fermi_level_at_the_window's_ends": [0.03, 0.72]}, "HSE06": {"crystal's_gap": 2.23, "in_the_perfect_crystal": "none found", "window": [0.28, 1.47], "at_the_core": {"+1/0": 1.06, "0/−1": 1.08}, "binding_eV_with_the_Fermi_level_at_the_window's_ends": [-0.01, 0.78]}}, "by_place": {"about": "r²SCAN's binding at each unlike place that it relaxed, with the charge +1 there and in the perfect crystal.", "columns": ["x from the core's middle (Å)", "y", "the clean site's volume (% over the crystal's)", "nearest atoms", "binding (eV)"], "rows": [[1.1, -4.0, 9.8, "4 P + 6 Ga at 2.41–3.00 Å", 0.03], [-6.0, -4.2, 2.4, "4 P + 6 Ga at 2.41–2.89 Å", -0.01], [0.2, -0.7, 10.9, "3 P + 5 Ga at 2.50–3.12 Å", -0.04], [2.7, 5.5, -4.8, "4 P + 6 Ga at 2.36–2.79 Å", -0.04], [4.0, -1.0, 1.6, "4 P + 5 Ga at 2.37–2.87 Å", -0.06]]}, "structures_in_r²SCAN": {"about": "Of the main states. Atoms are given in Å from the guest, with z along the line, and at the core y normal to {111}. The crystal's nearest neighbours are 2.36 Å apart. An interstitial's clean site is the six nearest atoms of the clean cell. A Löwdin charge depends on its basis, and suits only a comparison of the two places.", "clean_core": {"period_ang": 3.86, "in_7.71_ang_of_line": {"rings_of_3_4_5_or_7_atoms": {"5": 2, "7": 6}, "atoms_without_their_four_usual_neighbours": {"Ga bonded to 1 Ga and 2 P": 2, "Ga bonded to 1 Ga and 3 P": 2}}, "shortest_and_longest_bonds_ang": {"Ga–P": [2.28, 2.56], "Ga–Ga": [2.41, 2.41]}, "least_and_greatest_bond_angle_deg": [93, 143]}, "at_the_core": {"ang_from_the_core's_middle": 0.6, "side": "level with its middle", "clean_site's_Voronoi_volume_percent_over_the_crystal's": 8.0, "electron's_potential_energy_at_the_clean_site_over_the_far_atoms'_eV": -0.2, "nearest_atoms": "6 Ga + 3 P at 2.62–3.19 Å", "host_atoms_that_moved_over_0.3_bonds": 1, "Lowdin_charge_e": 0.77, "moment_added_to_the_cell_muB": 0.0, "charge_correction_eV": 0.06, "atoms": ["Li 0.00 0.00 0.00", "Ga -0.66 1.48 2.07", "P 2.67 0.24 0.06", "P -0.55 -2.64 -0.33", "Ga 1.72 1.31 -1.77", "P -2.51 0.29 1.26", "Ga 1.72 1.21 2.00", "Ga -0.63 1.49 -2.41", "Ga 2.03 -2.08 -0.07", "Ga -1.92 -2.02 1.55", "Ga -1.90 -2.02 -2.34", "P -2.55 0.29 -2.63", "P -0.99 3.54 0.84", "Ga -3.70 1.09 -0.70"]}, "in_the_perfect_crystal": {"nearest_atoms": "4 P + 6 Ga at 2.39–2.79 Å", "host_atoms_that_moved_over_0.3_bonds": 0, "Lowdin_charge_e": 0.77, "moment_added_to_the_cell_muB": 0.0, "charge_correction_eV": 0.07, "atoms": ["Li 0.00 0.00 0.00", "P -1.13 0.80 -1.95", "P 0.00 -2.40 0.00", "P 2.26 0.80 0.00", "P -1.13 0.80 1.96", "Ga -1.14 -1.61 -1.97", "Ga 1.14 1.61 -1.97", "Ga 2.28 -1.61 0.00", "Ga -1.14 -1.61 1.97", "Ga 1.14 1.61 1.97", "Ga -2.28 1.61 0.00"]}}, "notes_on_the_results": {"doubts": ["Atoms over two bonds from the defect moved by up to 0.7 Å, so the core has shifted or been rebuilt, and the value holds for one defect in each 15 Å of line."]}, "run_times": ["r²SCAN relaxation of the host alone in the dipole's cell, with a search for lower electronic states, in our DFT code (576 atoms): 45 s on one H100.", "a search of a defect's sites and shapes, with the learned potential PET-MAD, 2 runs (576 atoms): 285 to 635 s each on 16 vCPUs (AMD EPYC).", "r²SCAN relaxation of the defect in the dipole's cell, with a search for lower electronic states, in our DFT code, 30 runs (577 atoms): 42 to 170 s each on one H100.", "relaxations with a learned potential, and not DFT, 16 runs (577 atoms): 4 to 40 s each on one shared H100.", "r²SCAN relaxation of the host after the guest has left, in the dipole's cell, with a search for lower electronic states, in our DFT code, 5 runs (576 atoms): 46 to 57 s each on one H100.", "HSE06 single point of the defect in the dipole's cell, with a search for lower electronic states, in our DFT code, 6 runs (577 atoms): 87 to 98 s each on one H100.", "HSE06 single point of the host alone in the dipole's cell, with a search for lower electronic states, in our DFT code (576 atoms): 85 s on one H100.", "r²SCAN relaxation of carriers that the clean core traps, in the dipole's cell, with a search for lower electronic states, in our DFT code, 6 runs (576 atoms): 64 to 160 s each on one H100.", "HSE06 single point of carriers that the clean core traps, in the dipole's cell, with a search for lower electronic states, in our DFT code, 2 runs (576 atoms): 90 to 91 s each on one H100.", "dielectric-dependent r²SCAN hybrid single point of the defect in the dipole's cell, with a search for lower electronic states, in our DFT code (577 atoms): 120 s on one H100.", "dielectric-dependent r²SCAN hybrid single point of the host alone in the dipole's cell, with a search for lower electronic states, in our DFT code (576 atoms): 116 s on one H100.", "r²SCAN relaxation of the host alone in the perfect supercell, with a search for lower electronic states, in our DFT code (576 atoms): 35 s on one H200.", "r²SCAN relaxation of the defect in the perfect supercell, with a search for lower electronic states, in our DFT code, 9 runs (577 atoms): 43 to 89 s each on one H100.", "HSE06 single point of the defect in the perfect supercell, with a search for lower electronic states, in our DFT code, 2 runs (577 atoms): 93 to 94 s each on one H100.", "HSE06 single point of the host alone in the perfect supercell, with a search for lower electronic states, in our DFT code (576 atoms): 79 s on one H200.", "dielectric-dependent r²SCAN hybrid single point of the defect in the perfect supercell, with a search for lower electronic states, in our DFT code (577 atoms): 127 s on one H100.", "dielectric-dependent r²SCAN hybrid single point of the host alone in the perfect supercell, with a search for lower electronic states, in our DFT code (576 atoms): 112 s on one H200."]}